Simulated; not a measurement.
{"formula": "C4H7ONICl", "space_group": "P-1", "property": "refractive index and optical absorption", "method": {"name": "r²SCAN+rVV10 by independent particles, moved to HSE06's gap, without excitons, local fields, phonons or spin–orbit coupling", "program": "dft", "known_error": "In our tests on three crystals of molecules or rare-gas atoms the refractive index was 6 to 9% too high, partly because their relaxed cells are denser than the measured ones."}, "notes": ["Local fields, which are strong in a molecule or a molecular ion, would lower the index most along its bonds, and can halve the birefringence, though they hardly changed a carbonate's. If p, d or f levels of I form a band edge, spin–orbit coupling mixes them, which can brighten a weak or forbidden transition, though not one that parity forbids, and can shrink the spread between polarisations.", "The onsets rest on HSE06's gap, which is too narrow in such crystals, and leave out excitons, which lower a real edge and so take back much of that error, or reverse it. In our two tests, that gap lay 0.3 and 0.4 eV above the measured edge of absorption.", "Coordinates of k are in the reciprocal axes of the conventional cell.", "The remaining notes are on the crystal's structure and ground state.", "In a crystal of molecules, the gap in r²SCAN+rVV10 was typically 35 to 45% narrower than by G₀W₀ in our tests."], "caution": "Some of these results are doubtful; see the notes after them.", "structure": {"cell": {"a": 5.574, "b": 6.957, "c": 10.016, "alpha": 94.8, "beta": 105.97, "gamma": 107.57}, "sites": [["C", "2i", 0.0259, 0.31, 0.0358], ["C", "2i", 0.0601, 0.2942, 0.6616], ["C", "2i", 0.1023, 0.256, 0.8094], ["C", "2i", 0.1254, 0.5029, 0.1467], ["H", "2i", 0.1482, 0.7268, 0.3904], ["H", "2i", 0.1064, 0.4589, 0.2456], ["H", "2i", 0.1184, 0.1887, 0.6019], ["H", "2i", 0.1517, 0.2173, 0.0645], ["H", "2i", 0.1771, 0.7812, 0.9713], ["H", "2i", 0.1781, 0.4509, 0.6601], ["H", "2i", 0.3357, 0.5851, 0.1626], ["O", "2i", 0.2105, 0.129, 0.8557], ["N", "2i", 0.0238, 0.3609, 0.8971], ["I", "2i", 0.3921, 0.942, 0.7298], ["Cl", "2i", 0.4065, 0.2491, 0.3955]], "relaxed_in": "r²SCAN+rVV10", "starting_structure": "a measured one from the Crystallography Open Database"}, "values": {"refractive_index_at_long_wavelengths": 1.79, "electronic_permittivity": 3.21, "refractive_index_at_589_nm": 1.83, "refractive_index_at_589_nm_by_polarisation": {"at 50° from a": 1.62, "at 33° from c": 1.68, "at 40° from a": 2.16}, "birefringence_at_long_wavelengths": 0.473, "birefringence_at_589_nm": 0.535, "abbe_number": 25, "onset_of_direct_absorption_at_1_per_μm_eV": 3.92, "onset_above_band_gap_eV": 0.03, "onset_of_direct_absorption_at_10_per_μm_eV": 5.24, "direct_absorption_at_589_nm_per_μm": 0, "efficiency_of_an_ideal_solar_cell_0.5_μm_thick_by_direct_absorption_percent": 0.1}, "ground_state": {"method": "r²SCAN+rVV10", "program": "dft", "energy_above_hull_meV_per_atom": 228, "magnetic_order": "none"}, "notes_on_the_results": {"notes": ["Every transition is moved up by 0.92 eV, which makes the least direct gap 3.90 eV, as in HSE06. That is also its band gap, to within 0.02 eV.", "The transition across r²SCAN+rVV10's least direct gap, at the zone-boundary point k = (0.5, 0, 0), is weak: its Kane energy 2|p|²/m is 0.12 eV, as a mean over polarisations. The first transition at that point whose mean Kane energy is 1 eV or more lies 1.46 eV higher.", "Some polarisation reaches 1 per μm at 3.90 eV, and at 4.08 eV all of them do, a spread of 0.18 eV. The first polarisation lies at 59° from b and the last at 31° from c, 84° apart.", "Up to 11 eV, the mean ε₂, smoothed by 0.1 eV, has 5 peaks, of which the lowest in energy and the most prominent are 0.65 at 4.3 eV, 5.8 at 5.5 eV, 3.2 at 7.1 eV and 3.3 at 9.6 eV.", "Spin–orbit coupling, which is left out, narrows the least direct gap by 0.09 eV, and may move the onsets by as much."]}, "run_times": {"this_property": ["HSE06 single point with band energies (30 atoms, 30 k-points, bands at 7 k-points): 26 s on 16 vCPUs (AMD EPYC).", "r²SCAN+rVV10 single point with independent-particle optics (30 atoms, 60 k-points, 138 bands, k·p interpolation between the k-points): 31 s on 16 vCPUs (AMD EPYC).", "r²SCAN+rVV10 single point with independent-particle optics (30 atoms, 60 k-points, 1 k-point for the optics, 45 empty bands): 22 s on 16 vCPUs (AMD EPYC).", "Together these used 21 vCPU-minutes."]}}